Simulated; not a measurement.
{"property": "migration barrier of a dopant or an impurity", "host": "In2O3", "host_structure": "bixbyite", "guest": "B", "defect": "interstitial B", "charge": 3, "unpaired_electrons": 0, "choice_of_charge": "A rough first look in r²SCAN tried the charges +3, +1 and −1, and set aside +1 and −1, for which it had no lowest form that held its carriers. This one was taken as the only one left. It needn't be the stable one at a given Fermi level.", "definition": "The highest point of the lowest path that was found on which the guest can travel without end in at least one direction, counted from the defect's lowest form (a form is a relaxed local minimum), at a fixed charge and spin. As for diffusion in equilibrium, the path needn't pass through that form, though a guest that starts there has to get out of it first. The guest may take a host atom's site while that atom stays beside it (within 3.3 Å for the lowest form, unless the path has a lower one, and about 4.7 Å on the way, or 0.3 Å more in the larger cell). It leaves out the energy to form the defect, and any trapping at others.", "method": "Plane-wave PAW DFT in our DFT code, on the host's r²SCAN lattice, with the supercell fixed and all atoms free. Forms were relaxed from many starts and joined by climbing-image elastic bands, in r²SCAN at 420 eV, in 80 sites with one mean-value k-point. The search then went on from its low forms and hops in 320 sites with one mean-value k-point. In all it took 140 relaxations and 102 bands in r²SCAN. r²SCAN's barrier is from single points on the deciding structures, at 520 eV with 2×2×2 k-points. HSE06's adds to each of those the change from r²SCAN to HSE06 in the 80-site cell, where both relaxed the forms and the bands. HSE06 had no search of its own. The barrier has no spin polarisation. Single points at 420 eV, with the searches' k-points, then tested the lowest form and the highest saddle against r²SCAN's triplet and, if that lay under 2.5 eV above, against a start with opposite spins. Warnings about magnetism can come from those. A charged cell has a uniform background, and no correction, which would nearly cancel in a barrier. There is no zero-point, thermal, spin–orbit or added dispersion term.", "known_errors": "Against measured barriers of interstitials, r²SCAN missed 13 in covalent semiconductors, mostly silicon, by 0.11 eV on average (at worst 0.75 too low); 5 of H, Li and He in TiO₂, SnO₂ and In₂O₃ by 0.42 eV on average (at worst 1.15 too low); and 10 loosely measured ones, most in nitrides, by 0.43 eV on average (at worst 1.15 too low). HSE06 did about as well. None was of a halogen or in HfO₂, ZrO₂ or Al₂O₃, and a measured barrier can include trapping or be along a harder direction. The search can miss a lower form or path. A second one, with other random starts and twice the effort, moved 3 of 97 barriers by over 0.1 eV. VASP, on the same structures, came within 0.02 eV of 18 r²SCAN barriers of closed-shell defects in hosts with a gap, on average, and 0.11 at worst.", "migration_barrier_eV": {"r2SCAN": 1.78, "HSE06": 1.91}, "r2SCAN_barrier_is_for_travel": "in all three dimensions", "directions": {"about": "These are r²SCAN's as relaxed, and those by extent count from form A. Directions and planes are in the conventional cell, and stand for their equivalents, which together may span more dimensions than one path does. All but the lowest had a lighter search, and so are upper bounds.", "r2SCAN_barriers_by_extent_of_travel_eV": {"in all three dimensions": 1.78}}, "path": {"about": "Structures and energies here are r²SCAN's as relaxed, before the final single points, and energies count from form A. A letter stands for all of a form's copies by symmetry, and a hop may be taken either way. Up to five of the lowest forms are listed, with those on the path. Other atoms than those named may lie well off their sites.", "forms": {"A": {"r2SCAN_energy_eV": 0.0, "is": "B between the sites. Nearest to the guest are 4 O at 1.47 to 1.51 Å."}, "B": {"r2SCAN_energy_eV": 0.01, "is": "B between the sites. Nearest to the guest are 3 O at 1.37 to 1.38 Å."}, "C": {"r2SCAN_energy_eV": 1.22, "is": "B between the sites, with a displaced In atom 2.7 Å from it. Nearest to the guest are 3 O at 1.40 Å."}, "D": {"r2SCAN_energy_eV": 1.31, "is": "B between the sites. Nearest to the guest are 4 O at 1.45 to 1.52 Å."}, "E": {"r2SCAN_energy_eV": 1.56, "is": "B between the sites. Nearest to the guest are 3 O at 1.38 to 1.40 Å."}, "F": {"r2SCAN_energy_eV": 1.61, "is": "B between the sites. Nearest to the guest are 4 O at 1.45 to 1.54 Å."}}, "hops": [{"hop": 1, "between": ["B", "A"], "largest_moves": "O by 0.8 Å and B by 0.5 Å", "r2SCAN_energies_along_it_eV": [0.01, 0.16, 0.35, 0.17, 0.0]}, {"hop": 2, "between": ["F", "B"], "largest_moves": "O by 1.0 Å, B by 0.9 Å and O by 0.9 Å", "r2SCAN_energies_along_it_eV": [1.61, 1.78, 1.14, 0.55, 0.15, 0.01], "is_the_highest": true}, {"hop": 3, "between": ["D", "F"], "largest_moves": "B by 1.4 Å", "r2SCAN_energies_along_it_eV": [1.31, 1.54, 1.54, 1.76, 1.61]}, {"hop": 4, "between": ["B", "D"], "largest_moves": "O by 1.4 Å and B by 0.5 Å", "r2SCAN_energies_along_it_eV": [0.01, 0.17, 1.02, 1.58, 1.31]}], "a_sequence_of_hops_that_repeats": [1, 2, 3, 4, 1], "at_the_highest_saddle": "Nearest to the guest are 3 O at 1.41 to 1.46 Å and 1 O at 1.88 Å."}, "r2SCAN_as_relaxed_by_sites_in_the_supercell_eV": {"80": 2.0, "320": 1.78, "80, for the larger cell's form and saddle": 1.88}, "structures": {"about": "The cells are the host's r²SCAN ones. The atoms are those within 4.5 Å of the guest, in Å from it, as r²SCAN relaxed them. The saddle needn't lie beside the lowest form.", "space_group": "Ia-3 (206)", "conventional_cell_ang": [[10.157, 0.0, 0.0], [0.0, 10.157, 0.0], [0.0, 0.0, 10.157]], "supercell_ang": [[-10.157, 10.157, 10.157], [10.157, -10.157, 10.157], [10.157, 10.157, -10.157]], "lowest_form": ["B 0.00 0.00 0.00", "O 0.81 -0.81 -0.91", "O -0.81 -0.82 0.91", "O 0.93 0.86 0.83", "O -0.93 0.86 -0.82", "In 0.00 -2.65 0.00", "In 0.00 2.71 0.00", "In 0.10 0.53 -2.70", "In -0.10 0.53 2.70", "In 2.68 0.50 -0.41", "In -2.68 0.49 0.41", "O -1.41 1.89 1.59", "O 1.41 1.90 -1.59", "O -1.33 -3.23 -1.59", "O 1.33 -3.23 1.59", "O -1.30 -0.93 -3.51", "O 1.30 -0.93 3.51", "O -3.65 -0.45 -1.19", "O 3.65 -0.45 1.19", "In 2.25 -2.16 -2.60", "In -2.26 -2.16 2.60", "O 1.46 -3.63 -1.22", "O -1.46 -3.63 1.23", "O 3.68 -0.98 -1.59", "O -3.68 -0.98 1.59", "O 1.49 -0.56 -3.84", "O -1.49 -0.56 3.84", "In -2.86 -2.05 -2.53", "In 2.86 -2.05 2.53", "O -1.05 4.05 -1.18", "O 1.05 4.05 1.18", "O 1.01 1.88 3.88", "O -1.01 1.88 -3.88"], "highest_saddle": ["B 0.00 0.00 0.00", "O 0.66 1.09 0.59", "O -1.38 -0.08 0.41", "O 0.38 -0.11 -1.40", "O 0.45 -1.74 0.55", "In -1.13 -1.93 -0.96", "In 2.37 0.99 -0.63", "In -0.85 1.39 2.12", "O -2.28 -0.57 -2.07", "O 0.11 -0.15 3.15", "In 1.74 -1.42 2.22", "O 3.04 -0.59 0.72", "In -2.96 1.03 -0.67", "In -0.84 0.69 -3.21", "O -2.10 2.55 0.76", "O -1.73 2.23 -2.03", "O 0.24 -2.95 -2.13", "In 1.80 -1.57 -2.84", "O -2.24 -3.00 0.40", "In -0.89 3.65 -0.65", "O 3.31 -0.21 -2.09", "O 3.30 2.26 0.84", "O 0.65 2.63 3.08", "In -3.47 -1.65 1.65", "In -0.82 -3.67 1.94", "O 0.62 -0.55 -4.25", "O 2.88 2.59 -1.94", "O -4.36 -0.15 0.39", "In 1.85 3.62 1.67", "In 1.49 -4.14 -0.75", "O 2.97 -2.94 -1.60", "O 0.57 -2.90 3.37"]}, "warnings_in_any_run_including_those_set_aside": {"cutoff_below_recommended": "The cutoff of 420 eV is below the recommended 500 eV.", "lost_moment": "An atom or the cell lost its initial magnetic moment.", "neb_end_point": "The first end point is at least 1.270 eV higher than another geometry on the same side of the energy maximum, so the barrier from this end point is underestimated."}, "run_times": ["a first look at one charge, with several r²SCAN relaxations side by side, in our DFT code (81 atoms): 289 s on 16 vCPUs (AMD EPYC).", "a stretch of the search, which is many r²SCAN relaxations and elastic bands, in our DFT code, 2 runs (81 atoms): 639 to 5,468 s each on 16 vCPUs (AMD EPYC).", "r²SCAN single point, in our DFT code, 2 runs (81 atoms): 19 to 26 s each on 16 vCPUs (AMD EPYC).", "a stretch of the search, which is many r²SCAN relaxations and elastic bands, in our DFT code, 2 runs (321 atoms): 3,129 to 6,261 s each on 32 vCPUs (AMD EPYC).", "r²SCAN single point, at the higher cutoff and on the finer mesh, in our DFT code, 5 runs (321 atoms): 504 to 656 s each on 16 vCPUs (AMD EPYC).", "relaxations in r²SCAN and then in HSE06, in our DFT code, 2 runs (81 atoms): 72 to 86 s each on 16 vCPUs (AMD EPYC).", "elastic bands in r²SCAN and then in HSE06, with their ends' relaxations, in our DFT code, 3 runs (81 atoms): 213 to 343 s each on 16 vCPUs (AMD EPYC).", "HSE06 single point, in our DFT code (81 atoms): 63 s on 16 vCPUs (AMD EPYC).", "r²SCAN single points that test a closed shell against spin-polarised states, in our DFT code (321 atoms): 580 s on 32 vCPUs (AMD EPYC).", "r²SCAN and HSE06 single points that test a closed shell against spin-polarised states, in our DFT code, 2 runs (81 atoms): 192 to 196 s each on 16 vCPUs (AMD EPYC)."]}